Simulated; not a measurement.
{"formula": "SnF4", "space_group": "P2_1/c", "property": "effective masses", "method": {"name": "r²SCAN+rVV10 without spin–orbit coupling or phonons, as the bare bands' conductivity masses, averaged over each edge's carriers at 300 K", "program": "The DFT code and BoltzTraP2 26.3.1", "known_error": "We have no test on bands as narrow as its holes', whose masses depend strongly on the functional, and whose real carriers often hop as small polarons, while in our tests the electrons' masses of 12 semiconductors were 8% off HSE06's."}, "notes": ["The layers lie in the bc plane.", "A carrier's mass is the harmonic mean over directions.", "The distance to the next band is the least at one k-point, among the states within 0.1 eV of the edge.", "Coordinates of k are in the reciprocal axes of the conventional cell.", "The remaining notes are on the crystal's structure and ground state.", "The gap of a halide in r²SCAN+rVV10 is typically 25 to 35% too narrow, by our tests."], "caution": "The crystal's structure or ground state is in some doubt; see the notes after the results.", "values": {"electron_mass_mₑ": 0.63, "electron_masses_by_direction_mₑ": {"at 12° from c": 0.58, "along b": 0.65, "at 12° from the normal to the bc plane": 0.67}, "electron_mass_within_layers_mₑ": 0.62, "electron_density_of_states_mass_mₑ": 0.63, "effective_density_of_conduction_states_at_300_K_per_cm3": 1.2e+19, "conduction_bottom_at": "Γ", "distance_to_the_next_conduction_band_eV": 3.73, "hole_mass_mₑ": 8.7, "hole_masses_by_direction_mₑ": {"along b": 6.7, "at 10° from the normal to the bc plane": 7.8, "at 10° from c": 14}, "hole_mass_within_layers_mₑ": 9.1, "hole_density_of_states_mass_mₑ": 9.1, "effective_density_of_valence_states_at_300_K_per_cm3": 6.9e+20, "valence_top_at": "zone-boundary point k = (0.5, 0, 0)", "distance_to_the_next_valence_band_eV": 0.01}, "structure": {"cell": {"a": 5.221, "b": 5.136, "c": 5.758, "beta": 119.83}, "sites": [["Sn", "2a", 0, 0, 0], ["F", "4e", 0.1174, 0.1872, 0.3524], ["F", "4e", 0.3761, 0.6512, 0.6401]], "relaxed_in": "r²SCAN+rVV10", "starting_structure": "a calculated one from the Open Quantum Materials Database"}, "ground_state": {"method": "r²SCAN+rVV10", "program": "dft", "energy_above_hull_meV_per_atom": 30, "magnetic_order": "none"}, "notes_on_the_results": {"notes": ["The remaining notes are on the crystal's structure and ground state.", "Started from a learned potential's guess instead, DFT relaxes the crystal into another form, with space group I4/mmm and 12.66 Å³ per atom, which is 30 meV per atom lower.", "The crystal lies 30 meV per atom above another structure of this formula, a measured one (COD 1528582) in space group I4/mmm."]}, "run_times": {"this_property": ["r²SCAN+rVV10 single point with band energies, 5 runs (10 atoms, 72 k-points): from 5 s to 9 s (both of those: bands at 320 k-points) on 16 vCPUs, summing to 35 s.", "BoltzTraP2, band interpolation and Boltzmann transport (10 atoms, 6 bands, 515 irreducible k-points): 8 s on 4 vCPUs (AMD EPYC).", "Together these used 9.9 vCPU-minutes."]}}